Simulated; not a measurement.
{"material": "amorphous SiO₂/largely crystalline HfO₂ with an oxide layer of 50% Nb and 50% Tm", "family": "dipole layers between amorphous silica and largely crystalline hafnia", "design": {"dopant": "Tm", "codopant": "Nb", "share": 50}, "added_cations_1e14_per_cm2": {"Nb": 3.63, "Tm": 3.63}, "method": "Learned potentials made this structure. NEP89 quenched the two films, and PET-MAD relaxed them, and then, with every mass set to 25 u, melted the middle of the stack at 5000 K, held it at 3200 K for 4.5 ps, cooled it to 1400 K in 9 ps and then to 100 K, and relaxed it. r²SCAN in our DFT code at 500 eV (PAW, Γ point, dipole correction) then relaxed it for up to 12 steps, towards 0.12 eV/Å. Atoms tagged 0 stayed where the potentials put them, and those tagged 2 moved as one body. The undoped stacks' and crystalline oxides' values were calculated beforehand in our DFT code, with the same PAW files. A threshold shift is the vacuum step of a blank, which is the same stack with a layer of HfO₂, less this stack's. The learned potential is poor for open 4f shells, so it melted Lu in place of Tm, and only the DFT relaxation tells the two apart. There Tm is trivalent, with its 4f electrons held in the core, so their levels are left out of the gap.", "check_against_measurements": "This method missed its check: for six elements, differences between mean shifts were 0.32 V off, where 0.25 was allowed and predicting no change gives 0.44. That supports a large change's direction, and not its size. The other quantities are unchecked. No measured shift was compared for Nb. No measured shift was compared for Tm.", "limits": "There is no silicon channel, gate metal or fixed charge, and the layer was put at the interface by hand. The potentials have no explicit long-range electrostatics. PET-MAD's energies favour large dipoles more than r²SCAN's do, so it probably exaggerates differences between layers. The slab's free faces can set its gap. The melt's height is fixed by an assumed volume for each oxide, which the added thickness mostly repeats.", "note": "This is one small glass. Its step scatters from glass to glass by 0.6 to 1.2 V, depending on the layer, so only the mean of many is a prediction. A state's shares are as our DFT code divides it among the atoms, and another division would give other shares.", "caution": "Some of these results are doubtful; see the notes after them.", "zero_of_the_shifts": "The blank only adds HfO₂ to HfO₂, which should shift nothing, yet its vacuum step lies 0.26 ± 0.05 V from that of the stack with no layer, for an unknown cause. So the zero of these shifts is unsure by about that much, and those from the blank were mostly more negative than the measured ones. This layer's mean shift is negative from the blank and positive from the stack with no layer, so the calculation doesn't show which way it moves a threshold.", "threshold_shift_of_all_cells_V": {"mean": -0.153, "standard_error": 0.073, "cells": 128, "mean_from_the_stack_with_no_layer": 0.112}, "r2SCAN": {"vacuum_step_hafnia_less_silica_eV": -0.561, "slab_gap_eV": 3.416, "highest_filled_state_shares": {"O": 0.95, "Si": 0.0, "Hf": 0.05, "Nb": 0.0, "Tm": 0.0}, "lowest_empty_state_shares": {"O": 0.45, "Si": 0.52, "Hf": 0.0, "Nb": 0.02, "Tm": 0.0}, "threshold_shift_V": -1.099, "largest_force_left_eV_per_angstrom": 0.093, "dopants": {"Nb": {"effective_coordination_number": 4.63, "oxygen_bond_angstrom": 1.925, "share_of_its_oxygens_on_Si": 0.11, "share_of_its_oxygens_on_Hf": 0.58}, "Tm": {"effective_coordination_number": 4.71, "oxygen_bond_angstrom": 2.177, "share_of_its_oxygens_on_Si": 0.47, "share_of_its_oxygens_on_Hf": 0.41}}, "Si_O_Si_bridges": 42, "oxygens_on_one_Si": 12, "O_O_bonds": 0}, "structure_from_the_learned_potentials": {"cell_angstrom": [10.5, 10.5, 30.0], "elements": "O O O O O O Si O O O O Si O Si O O O O O O Si Si O O O Si O O Si Si O O Si O O O Si Si O O O Si O Si O Si O O O O O Si Si Si O O Si Si O Si O Si O Si O O O Si O O O Si O Hf Hf O O Hf O Hf Hf O O Hf O O Hf O O O O O Hf Hf Hf O O O O O O Hf O Hf O O O Hf O Hf O Hf Hf Hf O O Hf O O O O O O Hf O O O O O O O O Hf O O O Hf Hf O O Hf Hf O O O O O Nb O O O O O Tm Tm Nb O O Nb O O O Nb O Tm O Tm O", "tags": "011100101001001010101011100101000010110010110100011001110010010011011101122211221122222221111111222122221222111221111121211112221121122121222111111111111111111111111111", "positions_angstrom": [[5.513, 0.102, 5.809], [9.627, 0.639, 10.062], [10.337, 6.425, 12.393], [6.288, 6.759, 10.461], [1.048, 9.253, 6.572], [4.401, 6.578, 8.697], [4.377, 3.54, 9.978], [0.268, 1.223, 5.768], [4.755, 2.323, 10.924], [9.171, 1.807, 7.754], [7.974, 6.078, 5.64], [0.167, 8.21, 16.221], [6.774, 4.021, 6.618], [9.333, 6.546, 8.381], [8.932, 0.152, 12.573], [2.059, 8.61, 8.886], [9.97, 8.752, 11.047], [5.366, 3.629, 8.699], [9.276, 6.559, 9.99], [2.837, 3.448, 9.259], [5.272, 7.612, 9.586], [8.251, 4.642, 6.418], [6.837, 4.477, 12.019], [8.045, 7.522, 12.311], [7.844, 6.06, 14.599], [6.03, 10.327, 8.823], [4.247, 4.987, 6.655], [6.156, 0.322, 10.327], [10.263, 1.562, 8.906], [2.653, 8.156, 10.276], [8.074, 7.434, 7.826], [4.642, 2.486, 6.4], [9.298, 1.867, 6.134], [9.106, 3.44, 5.696], [1.058, 0.118, 11.77], [2.879, 0.58, 6.308], [5.221, 0.846, 11.679], [1.352, 5.968, 12.044], [4.71, 0.629, 8.282], [7.489, 8.835, 5.713], [1.908, 2.66, 11.685], [4.408, 0.924, 6.692], [1.925, 7.412, 11.407], [2.132, 1.175, 12.395], [7.22, 0.104, 7.769], [5.848, 5.632, 11.583], [5.75, 8.758, 8.586], [9.016, 5.047, 7.807], [2.831, 7.26, 6.752], [1.307, 5.017, 10.733], [3.589, 0.56, 12.113], [1.318, 0.357, 6.688], [1.547, 7.996, 7.478], [1.583, 3.49, 10.304], [7.858, 3.385, 14.972], [5.737, 6.528, 13.012], [7.268, 7.373, 6.393], [4.265, 6.544, 7.075], [6.208, 1.657, 12.862], [5.257, 3.793, 7.087], [1.049, 0.831, 8.225], [7.145, 7.165, 13.62], [5.643, 7.14, 6.433], [7.098, 10.354, 6.157], [4.496, 4.92, 10.937], [4.172, 8.392, 10.556], [0.276, 7.023, 7.761], [9.99, 10.328, 11.414], [5.725, 9.879, 12.466], [0.263, 2.939, 9.578], [8.124, 0.929, 5.496], [9.37, 7.306, 11.43], [2.261, 2.06, 20.53], [0.431, 1.88, 24.074], [0.431, 7.135, 24.072], [5.684, 3.033, 24.495], [0.515, 4.85, 18.881], [5.719, 3.586, 19.0], [9.185, 8.285, 24.497], [9.182, 9.72, 22.968], [0.463, 0.962, 20.369], [9.13, 10.01, 20.841], [2.176, 8.283, 24.498], [7.431, 7.136, 24.077], [7.43, 0.631, 22.487], [3.93, 0.631, 22.485], [2.181, 4.469, 22.975], [5.682, 8.284, 24.504], [9.182, 5.842, 24.445], [2.356, 3.412, 16.666], [5.74, 9.976, 20.695], [10.462, 6.595, 15.86], [7.214, 10.446, 13.513], [2.074, 8.739, 19.094], [7.528, 0.849, 20.255], [9.15, 7.244, 20.672], [7.434, 3.357, 22.68], [3.931, 5.882, 22.49], [0.434, 5.874, 22.492], [9.298, 8.515, 17.099], [0.433, 3.348, 22.683], [3.93, 7.133, 24.076], [5.678, 0.593, 24.442], [2.18, 9.718, 22.967], [5.812, 2.932, 16.966], [0.431, 8.598, 22.674], [2.184, 5.84, 24.446], [5.683, 4.473, 22.971], [0.465, 2.357, 18.809], [3.943, 0.881, 20.321], [7.331, 7.722, 18.979], [5.681, 9.721, 22.973], [9.185, 4.471, 22.974], [7.376, 6.187, 20.405], [3.845, 7.508, 18.84], [9.226, 4.751, 20.83], [2.153, 3.529, 19.058], [5.578, 7.24, 20.606], [2.179, 3.03, 24.503], [0.403, 10.093, 18.941], [3.932, 3.356, 22.686], [9.151, 2.058, 20.547], [2.179, 7.283, 20.633], [3.876, 6.077, 20.386], [2.203, 4.716, 20.804], [9.18, 0.59, 24.441], [3.932, 8.604, 22.688], [0.43, 0.624, 22.489], [5.647, 4.722, 20.835], [4.212, 3.227, 14.715], [7.43, 5.883, 22.493], [10.469, 4.15, 14.462], [9.21, 8.708, 19.225], [9.182, 3.032, 24.5], [5.679, 5.842, 24.445], [3.318, 0.763, 16.158], [7.432, 1.887, 24.07], [0.445, 6.171, 20.414], [7.43, 8.605, 22.686], [2.18, 0.588, 24.439], [3.93, 1.883, 24.071], [9.321, 3.621, 19.137], [2.177, 10.024, 20.811], [3.846, 2.231, 18.576], [0.394, 7.552, 18.931], [7.839, 2.269, 18.377], [7.225, 0.667, 15.516], [9.341, 5.104, 15.441], [5.585, 8.701, 17.286], [7.405, 4.766, 18.956], [9.755, 1.445, 16.241], [1.752, 1.505, 13.951], [7.684, 10.19, 18.618], [6.162, 3.528, 13.751], [1.15, 0.33, 15.777], [8.12, 2.188, 16.446], [2.21, 5.405, 13.229], [3.986, 4.722, 18.844], [5.41, 8.615, 19.108], [1.533, 8.786, 16.949], [9.14, 4.083, 17.007], [3.871, 9.983, 18.915], [3.968, 2.4, 16.518], [5.792, 2.005, 20.257], [7.393, 9.278, 16.608], [0.111, 9.212, 14.95], [2.07, 3.688, 14.402], [7.096, 8.558, 14.483]]}, "structure_after_r2SCAN": {"cell_angstrom": [10.5, 10.5, 30.0], "elements": "O O O O O O Si O O O O Si O Si O O O O O O Si Si O O O Si O O Si Si O O Si O O O Si Si O O O Si O Si O Si O O O O O Si Si Si O O Si Si O Si O Si O Si O O O Si O O O Si O Hf Hf O O Hf O Hf Hf O O Hf O O Hf O O O O O Hf Hf Hf O O O O O O Hf O Hf O O O Hf O Hf O Hf Hf Hf O O Hf O O O O O O Hf O O O O O O O O Hf O O O Hf Hf O O Hf Hf O O O O O Nb O O O O O Tm Tm Nb O O Nb O O O Nb O Tm O Tm O", "tags": "011100101001001010101011100101000010110010110100011001110010010011011101122211221122222221111111222122221222111221111121211112221121122121222111111111111111111111111111", "positions_angstrom": [[5.513, 0.102, 5.809], [9.583, 0.592, 9.996], [10.378, 6.394, 12.392], [6.286, 6.724, 10.404], [1.048, 9.253, 6.572], [4.401, 6.578, 8.697], [4.373, 3.503, 9.964], [0.268, 1.223, 5.768], [4.754, 2.294, 10.916], [9.171, 1.807, 7.754], [7.974, 6.078, 5.64], [0.386, 7.897, 15.882], [6.774, 4.021, 6.618], [9.333, 6.546, 8.381], [8.935, 0.033, 12.497], [2.059, 8.61, 8.886], [9.962, 8.676, 10.949], [5.366, 3.629, 8.699], [9.311, 6.456, 9.974], [2.837, 3.448, 9.259], [5.26, 7.612, 9.581], [8.251, 4.642, 6.418], [6.904, 4.375, 11.792], [8.049, 7.378, 12.201], [7.878, 5.813, 14.431], [6.03, 10.327, 8.823], [4.247, 4.987, 6.655], [6.202, 0.332, 10.307], [10.263, 1.562, 8.906], [2.642, 8.23, 10.307], [8.074, 7.434, 7.826], [4.642, 2.486, 6.4], [9.298, 1.867, 6.134], [9.106, 3.44, 5.696], [1.057, 0.058, 11.59], [2.879, 0.58, 6.308], [5.211, 0.776, 11.623], [1.408, 5.968, 12.053], [4.71, 0.629, 8.282], [7.489, 8.835, 5.713], [1.943, 2.625, 11.694], [4.408, 0.924, 6.692], [1.942, 7.41, 11.4], [2.135, 1.067, 12.276], [7.22, 0.104, 7.769], [5.883, 5.535, 11.466], [5.75, 8.758, 8.586], [9.016, 5.047, 7.807], [2.831, 7.26, 6.752], [1.341, 4.998, 10.756], [3.564, 0.443, 11.906], [1.318, 0.357, 6.688], [1.547, 7.996, 7.478], [1.594, 3.478, 10.317], [8.034, 3.118, 14.676], [5.764, 6.326, 12.941], [7.268, 7.373, 6.393], [4.265, 6.544, 7.075], [6.216, 1.528, 12.798], [5.257, 3.793, 7.087], [1.049, 0.831, 8.225], [7.18, 6.96, 13.506], [5.643, 7.14, 6.433], [7.098, 10.354, 6.157], [4.482, 4.875, 10.91], [4.175, 8.394, 10.544], [0.276, 7.023, 7.761], [9.973, 10.249, 11.317], [5.656, 9.762, 12.366], [0.267, 2.913, 9.617], [8.124, 0.929, 5.496], [9.416, 7.226, 11.389], [2.452, 1.812, 20.168], [0.629, 1.642, 23.711], [0.63, 6.897, 23.709], [5.882, 2.795, 24.132], [0.698, 4.597, 18.533], [5.927, 3.341, 18.653], [9.383, 8.047, 24.134], [9.38, 9.482, 22.605], [0.66, 0.702, 20.002], [9.367, 9.782, 20.483], [2.374, 8.044, 24.135], [7.629, 6.898, 23.714], [7.629, 0.393, 22.124], [4.129, 0.393, 22.122], [2.38, 4.231, 22.612], [5.88, 8.046, 24.142], [9.38, 5.604, 24.082], [2.477, 3.138, 16.397], [5.943, 9.728, 20.337], [10.619, 6.288, 15.537], [7.186, 10.272, 13.37], [2.287, 8.461, 18.756], [7.724, 0.623, 19.923], [9.334, 7.011, 20.327], [7.633, 3.119, 22.318], [4.13, 5.644, 22.127], [0.633, 5.636, 22.13], [9.536, 8.24, 16.771], [0.631, 3.11, 22.32], [4.129, 6.895, 23.714], [5.877, 0.355, 24.079], [2.378, 9.48, 22.604], [5.974, 2.731, 16.573], [0.63, 8.36, 22.311], [2.382, 5.602, 24.084], [5.881, 4.235, 22.608], [0.648, 2.1, 18.455], [4.134, 0.645, 19.974], [7.533, 7.499, 18.588], [5.879, 9.483, 22.61], [9.383, 4.233, 22.611], [7.583, 5.954, 20.035], [4.032, 7.241, 18.492], [9.405, 4.52, 20.468], [2.333, 3.277, 18.697], [5.781, 6.991, 20.246], [2.378, 2.792, 24.14], [0.629, 9.87, 18.52], [4.13, 3.118, 22.323], [9.348, 1.822, 20.202], [2.383, 7.027, 20.295], [4.071, 5.814, 20.022], [2.401, 4.472, 20.438], [9.378, 0.352, 24.078], [4.13, 8.366, 22.325], [0.629, 0.386, 22.126], [5.849, 4.476, 20.461], [4.278, 3.06, 14.433], [7.628, 5.645, 22.13], [10.529, 3.904, 14.049], [9.43, 8.469, 18.894], [9.38, 2.794, 24.137], [5.878, 5.604, 24.082], [3.533, 0.504, 15.844], [7.63, 1.649, 23.707], [0.639, 5.918, 20.066], [7.629, 8.366, 22.323], [2.378, 0.35, 24.076], [4.129, 1.645, 23.708], [9.511, 3.371, 18.8], [2.349, 9.777, 20.453], [4.056, 1.979, 18.232], [0.593, 7.307, 18.616], [7.937, 2.059, 18.089], [7.273, 0.417, 15.348], [9.459, 4.818, 15.122], [5.725, 8.488, 16.976], [7.6, 4.553, 18.578], [9.84, 1.102, 15.982], [1.804, 1.31, 13.839], [7.928, 9.972, 18.296], [6.259, 3.474, 13.593], [1.31, 0.049, 15.631], [8.245, 1.922, 16.162], [2.286, 5.416, 13.225], [4.184, 4.468, 18.472], [5.585, 8.37, 18.787], [1.762, 8.432, 16.624], [9.359, 3.776, 16.674], [4.052, 9.737, 18.585], [4.128, 2.156, 16.2], [5.975, 1.76, 19.918], [7.594, 8.984, 16.381], [0.355, 8.944, 14.646], [2.166, 3.541, 14.175], [7.116, 8.365, 14.314]]}, "notes_on_the_results": {"known_limit": "Where our DFT code holds a lanthanide's 4f shell in the core, it uses pslibrary's PAW files with an added f projector. That projector was set by agreement with VASP, so a repeat in VASP isn't wholly independent. "}, "run_times": ["melt and quench of 2 cells with the learned potential PET-MAD, 64 runs (168 atoms): 2,195 to 6,364 s each on 4 vCPUs (AMD EPYC, Intel Xeon).", "r²SCAN relaxation in our DFT code, 128 runs (168 atoms): 156 to 834 s each on 16 vCPUs (AMD EPYC, Intel Xeon).", "HSE06 single point in our DFT code, 4 runs (168 atoms): 662 to 961 s each on 16 vCPUs (AMD EPYC)."]}